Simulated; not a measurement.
{"formula": "ZrCl3", "space_group": "C2/m", "property": "electronic permittivity and Born charges", "method": {"name": "HSE06 perturbation theory, with the ions held, on the structure from r²SCAN+rVV10", "program": "dft", "known_error": "In our tests of HSE06 on 19 crystals without moments, the electronic permittivity was typically 2% from the measured one, and at worst 35% too low."}, "notes": ["The indices and the reflectance, at normal incidence, hold well below the gap and above the vibrations, and the polarisability is by Clausius and Mossotti's relation. A single permittivity is a mean over directions, and the single index and the reflectance follow from the mean electronic permittivity. The principal indices are listed lowest first, and the birefringence is their spread.", "Tensors have x along a and y in the plane of a and b, and a Born tensor is that of the atom at its site's listed position, with a row for each direction of the field. An element's sites are numbered in the structure's order.", "The structure's stability wasn't tested in HSE06."], "caution": "Some of these results are doubtful; see the notes after them.", "structure": {"cell": {"a": 6.303, "b": 10.613, "c": 6.071, "beta": 90.25}, "sites": [["Zr", "4g", 0, 0.1426, 0], ["Cl", "4i", 0.1731, 0, 0.7286], ["Cl", "8j", 0.1783, 0.3266, 0.7655]], "relaxed_in": "r²SCAN+rVV10", "starting_structure": "a calculated one from the Materials Project"}, "values": {"electronic_permittivity": 3.91, "refractive_index": 1.98, "principal_refractive_indices": [1.754, 1.904, 2.239], "birefringence": 0.485, "reflectance_below_the_gap": 0.108, "electronic_polarisability_Å3_per_formula_unit": 11.9, "electronic_permittivity_tensor": [[3.62, 0, 0.02], [0, 5.01, 0], [0.02, 0, 3.08]], "born_charges_e": [{"site": "Zr", "mean": 2.95, "tensor": [[3.87, 0, 0.46], [0, 2.75, 0], [0.33, 0, 2.24]]}, {"site": "Cl1", "mean": -0.65, "tensor": [[-0.64, 0, 0.35], [0, -0.53, 0], [0.31, 0, -0.79]]}, {"site": "Cl2", "mean": -1.15, "tensor": [[-1.62, -0.56, -0.41], [-1.1, -1.11, 0.06], [-0.32, 0.15, -0.73]]}]}, "ground_state": {"method": "r²SCAN+rVV10", "program": "dft", "energy_above_hull_meV_per_atom": 4, "magnetic_order": "none", "kind_of_order_is_decided_in_this_method": false}, "notes_on_the_results": {"notes": ["Light that passes straight through the layers has indices of 1.904 and 2.239, which differ by 0.335.", "Where the gap without exact exchange is narrow or closed, as it is here, HSE06's electronic permittivity can be far off.", "The remaining notes are on the crystal's structure and ground state.", "The crystal's relaxation began in space group P-31m with 8 atoms in the primitive cell, and didn't keep that symmetry.", "A rougher run with a net moment of 1 μB held in the primitive cell lay 6.8 meV per atom lower, so a state with moments probably lies lower.", "At its size, the gap in r²SCAN+rVV10 is typically 20 to 40% too narrow, by our tests, and can be under half the real one."]}, "run_times": {"this_property": ["HSE06 single point (8 atoms, 36 k-points): 10 s on 16 vCPUs (Intel Xeon).", "HSE06 DFPT permittivity and Born charges with their ground state (8 atoms, 36 k-points, further k-points of its own for the field's response): 2.2 min on 16 vCPUs (Intel Xeon).", "Together these used 38 vCPU-minutes."]}}